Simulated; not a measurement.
{"formula": "Ca7Tl2PbN2", "space_group": "Cmmm", "property": "electric field gradients and quadrupole couplings", "method": {"name": "r²SCAN", "program": "dft", "known_error": "In our tests on 74 crystals, 83 quadrupole couplings of various elements lay typically 10% from the measured ones, and within 25% four times in five, though small ones can be far off."}, "notes": ["The gradients are for atoms at rest. Vzz is the tensor's principal value of largest size. A coupling is the size of eQVzz/h, for the isotope's tabulated quadrupole moment Q (Stone, IAEA, INDC(NDS)-0833, 2021). A site's number counts its element's sites in the structure's order.", "Spin–orbit coupling is left out, which can move the gradients at and beside Tl and Pb. In our tests it moved some heavy elements' by next to nothing, and Bi's in Bi₂Se₃ by over half.", "We haven't compared a gradient at Pb with measurement, so the known error doesn't cover it."], "caution": "Some of these results are doubtful; see the notes after them.", "values": {"sites": {"Ca1": {"Vzz_1e21_V_per_m2": -6.43, "asymmetry": 0.11, "isotope": "43Ca", "quadrupole_coupling_size_MHz": 6.35, "highest_NQR_line_MHz": 1.36}, "Ca2": {"Vzz_1e21_V_per_m2": -5.17, "asymmetry": 0.05, "isotope": "43Ca", "quadrupole_coupling_size_MHz": 5.1, "highest_NQR_line_MHz": 1.09}, "Ca3": {"Vzz_1e21_V_per_m2": -7.7, "asymmetry": 0.05, "isotope": "43Ca", "quadrupole_coupling_size_MHz": 7.59, "highest_NQR_line_MHz": 1.63}, "Ca4": {"Vzz_1e21_V_per_m2": -9.19, "asymmetry": 0.09, "isotope": "43Ca", "quadrupole_coupling_size_MHz": 9.07, "highest_NQR_line_MHz": 1.94}, "Tl": {"Vzz_1e21_V_per_m2": null}, "Pb": {"Vzz_1e21_V_per_m2": -5.85, "asymmetry": 0.4}, "N": {"Vzz_1e21_V_per_m2": -0.51, "asymmetry": 0.86, "Vzz_axis": "along b (towards a neighbouring Ca)", "isotope": "14N", "quadrupole_coupling_size_MHz": 0.252, "highest_NQR_line_MHz": 0.243}}}, "structure": {"cell": {"a": 4.937, "b": 24.587, "c": 4.835}, "sites": [["Ca", "2a", 0, 0, 0], ["Ca", "4i", 0, 0.1956, 0], ["Ca", "4i", 0, 0.4027, 0], ["Ca", "4j", 0, 0.0959, 0.5], ["Tl", "4j", 0, 0.2943, 0.5], ["Pb", "2c", 0.5, 0, 0.5], ["N", "4i", 0, 0.1022, 0]], "relaxed_in": "r²SCAN", "starting_structure": "a calculated one from the Open Quantum Materials Database"}, "ground_state": {"method": "r²SCAN", "program": "dft", "energy_above_hull_meV_per_atom": 0, "magnetic_order": "none"}, "notes_on_the_results": {"notes": ["In 10²¹ V/m², Vzz comes out as −2.89 (asymmetry 0.59) at Tl. That isn't given as a value, since it changes much with the k-points.", "By Löwdin's projections, N's p orbital along the axis of Vzz holds 1.46 electrons, and the two across it 1.45 each on average. These counts move charge from anions to cations, so they compare only between sites with like neighbours, and to about 0.03 electron. In our tests an imbalance of under 0.2 electron followed the gradient poorly.", "At Ca1, Ca2, Ca3, Ca4 and Pb, a coarser mesh of k-points may change the gradient by up to a quarter, or by 0.04 × 10²¹ V/m² where it is small.", "Where the asymmetry is near 1, Vzz's sign and axis say little."]}, "run_times": {"this_property": ["r²SCAN single point with electric field gradients (12 atoms, 640 k-points): 25 s on 16 vCPUs (Intel Xeon).", "r²SCAN single point with electric field gradients (12 atoms, 280 k-points): 39 s on 4 vCPUs (Intel Xeon).", "r²SCAN single point (12 atoms, 280 k-points): 54 s on 4 vCPUs (Intel Xeon).", "Together these used 13 vCPU-minutes."]}}